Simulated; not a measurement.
{"film": "amorphous InGaZnO₄ (cooled at 3 K/ps)", "defect": "one added H", "series": "Added H atoms in amorphous InGaZnO₄ (cooled at 3 K/ps), from site to site", "method": "Plane-wave PAW DFT in our DFT code, at the one k-point (¼, ¼, ¼) and at the film's own fixed lattice. r²SCAN found the structures, with the middle of a smooth cutoff at 330 eV in the searches and then at 540 eV. HSE06, DD-PBE0 and HISS are single points at those structures, at 510 eV. DD-PBE0 has 1/ε∞ = 0.275 of exact exchange, by the film's calculated ε∞, and HISS is a double range-separated hybrid. An even number of electrons was relaxed without spin, and then tested for a lower magnetic state in r²SCAN, but in the hybrids only at saddles with a narrow gap. \"HSE06, relaxed\" is no single point, but has each structure converged again in HSE06. At each charge DFT relaxed starting structures about the site, and for a full shell that stayed there a learned potential proposed more. The lowest form at the site was taken, which needn't be the lowest in the cell. Where hops were searched, it then settled, step by step, into any lower minimum that it reaches with its electrons kept, either over less than 0.2 eV or, if that minimum is no hop away, by a way no higher than its lowest hop. Values are for the settled form unless they say otherwise. H was searched throughout one sphere, of radius 3.5 Å about an O, so its forms lie at different places. At +1 it's a hydroxyl. At −1 it was searched as H⁻ on metal, and separately as a hydroxyl beside two electrons that metals trap within 4.2 Å of the H, and a level takes the lower of those in each method unless it says otherwise. That second search mostly began by drawing two metals together as the O between them made way. It had no learned potential, hops or settling, so how fast its form arises is unknown, and charge 0 wasn't started from it. A formation energy has the Fermi level at the conduction edge, counts O from ½O₂ and H from ½H₂ at rest, and has Kumagai and Oba's correction for a charge's images. A level (q/q′) is the Fermi level at which those charges tie. Levels are counted from the same method's conduction edge in the perfect cell, with its atoms at rest, so a negative one is in the gap and a positive one in the band. That edge is at Γ, from a 2×2×2 mesh. Electrons that spread over more than a quarter of the atoms are the band's, and give no value. Atoms' shares and charges, lengths and harmonic wavenumbers are r²SCAN's. A free energy adds the ideal gas and three modes for each atom that comes or goes, and no other change in the film's vibrations or edges. To see whether the glass itself had relaxed, each full shell's form was undone, with any missing O put back in the best of up to 25 holes. A form one hop away wasn't, and may include such a gain. It's the end of one of the lowest few hops, and others may end lower. In, Ga and Zn count as bonded to O within 2.65, 2.35 and 2.5 Å, and to H within 2.45, 2.2 and 2.25. A bond to O is broken or made if it passes that by 0.15 Å on both sides. Coordinates are in Å from the O, the vacant site, the H or the middle of two H.", "film's_making": "The film is modelled by 8 cubic, periodic and stoichiometric cells of 168 atoms, with no surface and no hydrogen of their own. A learned potential cooled each from a melt, at 3 K/ps from 1,900 to 700 K, at no pressure. r²SCAN relaxed the cells to zero pressure, though a cube keeps a shear stress of about 1 GPa, and aged them: it put a vacancy (neutral, and +2) or a proton at each O, or a hydride beside each metal atom, relaxed, undid that and relaxed again, and kept any form that was over 0.04 eV lower with no O–O or metal–metal bond. A wider search can still find lower ones. A sputtered or ALD film isn't made so, and its structure may differ.", "known_errors": "At 34 sites r²SCAN's search was repeated with twice the effort and another seed. Of their 60 forms, 49 kept their energy within 0.05 eV. Seven came out lower, by up to 0.4 eV (about 30% of r²SCAN's gap), and four higher, by up to 0.75. Forms in five compositions were relaxed again in cells eight times as large, in r²SCAN at the lower cutoff and with no new search. Some bare vacancies then gave their electrons to the band, and fell by 0.4 to 1.5 eV (30% of r²SCAN's gap or more), so the small cell can hold forms that a film wouldn't. They were all three neutral ones whose filled level lay within 0.3 eV of the conduction edge, three of 13 from there to 0.7, and seven of nine at +1 within 0.6, but none of 13 deeper forms. With electrons kept at the defect, 39 levels moved by 0.05 eV (root mean square; 4% of that gap), and 81 formation energies by 0.06, but 20 others, in which more than five atoms move over 0.5 Å, by 0.18 (15%). At the same structures, 16 r²SCAN levels differed in VASP by 0.04 eV, and 40 formation energies by 0.07 (root mean squares; 3 and 5% of the gap). From each method's conduction edge, 29 levels lay on average 0.57 eV higher in r²SCAN than in the RPA with G₀W₀'s edge, and 0.40 higher in HSE06 (19 and 14% of G₀W₀'s gap). DD-PBE0's and HISS's differed from the RPA's by 2 and 5% of it (root mean squares), though their gaps are 17% wider. Those tests were made before the hydroxyl was searched at −1. With about twice the starts its energy stayed within 0.05 eV at 17 of 24 sites, fell at six, by up to 0.3 eV (about 25% of r²SCAN's gap), and rose at one, by 0.4. A site then also starts from the whole cell's other minima, which lowered about one in eight, by a median of 0.3 eV and up to 1.2. Others may be missed by as much. In cells eight times as large, 20 forms with two electrons trapped beside one H were relaxed again too. Five of the nine whose filled level lay over r²SCAN's conduction edge or within 0.3 eV of it gave them to the band, but none of 11 deeper ones. With their electrons kept, their levels moved by 0.05 eV (root mean square; 3% of r²SCAN's gap). With the hydroxyl, 13 r²SCAN levels differed in VASP by 0.02 eV (2% of the gap), and 11 lay on average 0.57 eV over the RPA's, HSE06's 0.36 over, DD-PBE0's 0.04 under and HISS's 0.06 over (19, 12, 1 and 2% of G₀W₀'s gap). The correction for images puts its whole charge at the H, which by a model of two point charges lowers its level by about 0.02 eV.", "lab_check": "We found no measured thermodynamic level or formation energy of this defect in an amorphous film, so those and their trends with composition are unchecked. r²SCAN and HSE06 make H a shallow donor in crystalline ZnO, In₂O₃ and β-Ga₂O₃, as H or muonium is observed to be, while DD-PBE0 and HISS put its (+1/−1) level 0.3 eV under β-Ga₂O₃'s conduction edge. In dense amorphous InGaZnO₄ each method makes the lowest H⁺ stabler than the lowest H⁻ up to the conduction edge, in all eight cells, and in HSE06 no neutral atom was stable at any of 58 sites, as measured carriers and muons imply. A hydroxyl beside two trapped electrons, which was searched after that check, is stabler than the cell's lowest H⁺ at the edge in one of them in DD-PBE0 and HISS, and in none in r²SCAN or HSE06. With no bar set, H⁻'s filled level there (at the 50 or so sites where it stood out from the valence band) was on average 27% shallower in HSE06 than a measured state that grows with H but may be OH's, and 3 to 6% deeper in HISS and DD-PBE0. Five of hydrogen's harmonic wavenumbers in crystalline ZnO and In₂O₃ were 5.3% from measured ones in r²SCAN (root mean square, with the stretches' anharmonicity taken out), which just misses our bar of 5%. HSE06's gap of amorphous InGaZnO₄ is 21% under measured ones, and DD-PBE0's and HISS's are 8 to 9% over.", "cell": {"atoms": "In24 Ga24 Zn24 O96", "side_Å": 12.9, "film's_density_g/cm³": 5.88}, "site": "cell 7, site 105, an O that was chosen at random, apart from its cell's others", "cell's_gap_eV": {"r²SCAN": 1.55, "HSE06": 2.64, "DD-PBE0": 3.58, "HISS": 3.56, "HSE06, relaxed": 2.7}, "calculated_static_permittivity_in_the_correction": 12.8, "charges": [{"charge": "+1", "starting_structures": "58, of which 13 went to another place or bonding", "hydrogen_is": "a hydroxyl", "hydrogen": [{"nearest_O_Å": 0.974, "next_O_Å": 2.02, "between_those_O_Å": 2.94, "nearest_O's_metals": "Ga at 1.88 Å (4 O), Zn at 2.09 Å (4 O), Zn at 2.39 Å (4 O)", "Bader_charge_e": 0.61}], "from_the_chosen_site_Å": 2.42, "film's_change": {"furthest_move": "Zn by 1.31 Å", "move_over_0.5_Å": "2 Zn and 1 O", "bonds_broken": "2 Zn–O", "bonds_made": "2 Zn–O"}, "atoms_within_3.5_Å_xyz": "H 0.00 0.00 0.00; O 0.39 -0.25 0.85; O -1.19 1.07 -1.23; Zn 0.82 1.47 1.96; Ga 1.86 -1.38 1.18; Zn -1.32 -1.81 1.45; O -1.48 -2.29 -0.36; In 0.53 0.87 -2.56; O 1.17 2.45 -0.97; O -0.79 2.50 1.52; O 2.16 -0.44 -2.16; In -0.84 3.04 -0.58; Ga -2.96 0.64 -1.13; O -1.48 -0.56 2.88; O 1.35 -3.06 0.63", "H's_wavenumbers_cm⁻¹": [3568, 847, 734], "formation_energy_eV": {"r²SCAN": -0.8, "HSE06": -0.59, "DD-PBE0": -0.2, "HISS": -0.25, "HSE06, relaxed": -0.54}, "of_which_the_images'_correction_in_r²SCAN_eV": 0.1}, {"charge": "0", "searched_without": "any start from the hydroxyl beside trapped electrons, which with one electron may be a form too, and the lowest", "starting_structures": "2, of which 1 gave electrons to the conduction band", "hydrogen_is": "H on metal", "hydrogen": [{"nearest_O_Å": 2.224, "its_metals": "Zn at 1.77 Å (4 O), Ga at 2.09 Å (4 O)", "Bader_charge_e": -0.15}], "from_the_chosen_site_Å": 3.21, "film's_change": {"furthest_move": "O by 0.12 Å"}, "formation_energy_eV": {"r²SCAN": 2.28, "HSE06": 2.54, "DD-PBE0": 2.57, "HISS": 2.69}}, {"charge": "−1", "searched_as": "H⁻ on metal", "starting_structures": "45, of which 7 went to another place or bonding and 8 gave electrons to the conduction band", "hydrogen_is": "H on metal", "hydrogen": [{"nearest_O_Å": 2.303, "its_metals": "Ga at 1.70 Å (4 O), Zn at 1.87 Å (4 O)", "Bader_charge_e": -0.5}], "from_the_chosen_site_Å": 3.03, "film's_change": {"furthest_move": "O by 0.29 Å"}, "atoms_within_3.5_Å_xyz": "H 0.00 0.00 0.00; Ga 1.37 -0.03 -1.01; Zn -1.22 -1.27 -0.63; O 1.01 1.88 -0.87; O 0.51 -1.84 -1.43; Ga -0.69 2.28 -0.22; O -1.40 -1.34 1.48; O -1.95 1.49 0.86; Ga -1.35 0.43 2.23; O 2.92 -0.28 -0.07; O -2.54 -0.04 -1.57; O 1.70 -1.73 1.88; Ga 0.04 -2.37 2.18; O 0.18 0.82 3.12; O 1.84 -0.12 -2.85; In 2.11 0.09 2.77", "H's_wavenumbers_cm⁻¹": [1453, 1132, 612], "highest_filled_Kohn–Sham_level_with_over_8%_on_H,_where_near_or_over_the_valence_edge_eV": {"r²SCAN": -1.22, "HSE06": -2.15, "DD-PBE0": -3.05, "HISS": -2.93, "HSE06, relaxed": -2.21}, "formation_energy_eV": {"r²SCAN": 1.18, "HSE06": 1.01, "DD-PBE0": 0.61, "HISS": 0.7, "HSE06, relaxed": 0.97}, "of_which_the_images'_correction_in_r²SCAN_eV": 0.12, "to_add_for_a_free_energy_eV": {"for its H, against 0.05 bar of H₂": {"100 °C": 0.31, "250 °C": 0.43}}}, {"charge": "−1", "searched_as": "a hydroxyl beside two trapped electrons", "starting_structures": "97, of which 52 gave electrons to the conduction band, 11 went to another place or bonding and 3 trapped their charge elsewhere in the film", "hydrogen_is": "a hydroxyl", "hydrogen": [{"nearest_O_Å": 0.993, "next_O_Å": 1.71, "between_those_O_Å": 2.67, "nearest_O's_metals": "Ga at 1.97 Å (4 O), In at 2.23 Å (5 O), In at 2.58 Å (6 O)", "Bader_charge_e": 0.6}], "trapped_electrons": {"of_the_highest_filled_level": "In with 3 O has 37% (and gains 0.92 e)"}, "from_the_chosen_site_Å": 3.47, "film's_change": {"furthest_move": "Zn by 1.46 Å", "move_over_0.5_Å": "3 Zn, 1 In and 4 O", "bonds_broken": "3 In–O and 3 Zn–O", "bonds_made": "1 In–O, 1 Ga–O and 3 Zn–O"}, "atoms_within_3.5_Å_xyz": "H 0.00 0.00 0.00; O 0.53 0.31 0.78; O -0.94 0.00 -1.43; Ga -0.19 2.15 0.73; Ga -0.18 -1.68 -1.85; O 1.32 -1.96 -0.91; In 0.36 -1.33 2.29; O -2.00 1.87 0.43; In 2.75 -0.76 0.03; Ga -2.62 0.74 -0.88; O 0.53 2.72 -0.88; In -0.20 1.79 -2.61; O -1.70 -0.90 2.55; O -0.14 -3.06 1.19", "H's_wavenumbers_cm⁻¹": [3192, 1158, 893], "trapped_electrons'_Kohn–Sham_level_eV": {"r²SCAN": 0.09, "HSE06": -0.32, "DD-PBE0": -1.11, "HISS": -0.65, "HSE06, relaxed": -0.49}, "formation_energy_eV": {"r²SCAN": 1.13, "HSE06": 0.93, "DD-PBE0": 0.55, "HISS": 0.69, "HSE06, relaxed": 0.91}, "of_which_the_images'_correction_in_r²SCAN_eV": 0.08, "relaxed_at_+1,_in_r²SCAN_at_the_lower_cutoff": {"over_the_form_given_at_+1_eV": 1.38, "film's_furthest_atom_from_its_first_place_Å": 1.41}}], "level_(+1/−1)_from_the_conduction_edge_eV": {"r²SCAN": 0.96, "HSE06": 0.76, "DD-PBE0": 0.37, "HISS": 0.47, "HSE06, relaxed": 0.72}, "that_level_with_each_form_at_−1_eV": {"searched as H⁻ on metal": {"r²SCAN": 0.99, "HSE06": 0.8, "DD-PBE0": 0.4, "HISS": 0.47, "HSE06, relaxed": 0.75}, "searched as a hydroxyl beside two trapped electrons": {"r²SCAN": 0.96, "HSE06": 0.76, "DD-PBE0": 0.37, "HISS": 0.47, "HSE06, relaxed": 0.72}}, "stable_charge_at_the_conduction_edge,_before_any_hop": {"r²SCAN": "+1", "HSE06": "+1", "DD-PBE0": "+1", "HISS": "+1", "HSE06, relaxed": "+1"}, "those_methods_agree_on_it": true, "notes": ["At charge +1, the film doesn't go back once the defect is undone, but in r²SCAN stays 0.06 eV over where it began.", "At charge 0, in relaxed HSE06, the electrons lie in the conduction band, so there is no value.", "At charge 0, the program warns of gap_may_close in relaxed HSE06.", "At charge 0, relaxing in HSE06 led to another structure, with a move of 2.3 Å, so that has no value.", "In the second form at −1, in r²SCAN, the highest filled level lies over the conduction edge or within 0.3 eV of it, so in a larger cell the band may take its electrons.", "In the second form at −1, the film doesn't go back once the defect is undone, but in r²SCAN stays 0.07 eV over where it began."], "note_on_the_runs": "A run of rough relaxations has up to four, with the time of all and the steps of the longest.", "run_times": ["rough r²SCAN relaxations of a search, in our DFT code, 33 runs (168 to 169 atoms): 59 to 565 s each on 8 vCPUs (AMD EPYC, Intel Xeon).", "relaxations with a learned potential, and not DFT, 2 runs (169 atoms): 7 s each on one shared H100.", "r²SCAN relaxation and single point, in our DFT code, 7 runs (168 to 169 atoms): 175 to 441 s each on 8 vCPUs (AMD EPYC, Intel Xeon).", "single points in HSE06, DD-PBE0, HISS, with the search for lower states, in our DFT code, 4 runs (168 to 169 atoms): 37 to 76 s each on one H200.", "HSE06 relaxation and single point, in our DFT code, 4 runs (168 to 169 atoms): 23 to 168 s each on one H200.", "r²SCAN force constants by finite differences, in our DFT code, 3 runs (169 atoms): 284 to 897 s each on 8 vCPUs (AMD EPYC, Intel Xeon).", "the molecule H₂ in each method, in our DFT code (2 atoms): 149 s on 8 vCPUs (AMD EPYC).", "rough r²SCAN relaxations of a search, in our DFT code, 27 runs (168 to 169 atoms): 95 to 2,364 s each on 4 vCPUs (AMD EPYC, Intel Xeon).", "single points in HSE06, DD-PBE0, HISS, with the search for lower states, in our DFT code (169 atoms): 41 s on one H100.", "HSE06 relaxation and single point, in our DFT code (169 atoms): 34 s on one H100.", "single points in r²SCAN, HSE06, DD-PBE0, HISS, with the search for lower states, in our DFT code (168 atoms): 124 s on one H200.", "single points in HSE06, with the search for lower states, in our DFT code (168 atoms): 36 s on one H200."]}